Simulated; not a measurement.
{"pair": "Fe–Mo", "atomic_numbers": [26, 42], "series": ["Short-range repulsion between Fe and another atom", "Short-range repulsion between Mo and another atom"], "about": "The energy of two neutral atoms as they're pushed together, over that of the separate atoms in the same method. It sets how an ion scatters and slows in plasma etching, sputtering and implantation. Each value is that of the lowest electronic state found with the nuclei at rest. A real collision can be too fast to stay in that state, and can eject electrons, and in a solid the neighbours change the last few eV.", "method": "All-electron calculations in PySCF, spin-unrestricted, with scalar relativity (spin-free X2C), Gaussian nuclei, density fitting and no spin–orbit coupling. The basis is Dyall's uncontracted all-electron triple-zeta one, to which we added even-tempered diffuse functions, and d and f functions in its gaps. It has no counterpoise correction. Of the functionals, r²SCAN is the main one, and only ωB97M-V has a term for dispersion.", "search": "At each distance r²SCAN searched the spins and the numbers of filled σ, π, δ and φ orbitals, in the like double-zeta basis, with real orbitals and the symmetry C2v. It moved one electron at a time, tried the neighbouring distances' configurations and orbitals, and tried opposite spins on the two atoms. The other methods ranked up to twelve of its configurations within 2 eV of its lowest, in that basis. Its own lowest few and each of theirs were then run in the triple-zeta basis, where each method gives its lowest. They all start from r²SCAN's orbitals, so they can miss a state that it puts higher or lacks, as where Hartree–Fock would part the two spins further, or slide into another of the same symmetry. No solution's stability was tested, so one may be a saddle point, and too high. For each free atom, up to eight within 2 eV were run in every method. A d-block atom was also run from every high-spin filling of its s and d orbitals, and of their hybrids. Under about 100 eV, Hartree–Fock then made a like search of its own for the pair, and gives the lower of its two results. MP2 and CCSD(T) weren't run on that search's states.", "correlated_methods": "CCSD(T) is unrestricted MP2 in the triple-zeta basis, plus the difference between CCSD(T) and MP2 in the double-zeta one, without its highest empty orbitals. For the pair it's the lowest over the configurations that are lowest in r²SCAN, ωB97M-V or MP2. A run with an amplitude over 0.6 has broken down, and isn't counted, for the pair or for an atom. CCSD(T) also needs the same Hartree–Fock determinant in both bases. So under 100 eV it isn't given where a jump in the difference between their MP2 correlation energies suggests otherwise, as at about 0.2% of points. MP2 and CCSD(T) correlate the outer 30 of the 68 electrons, and are given only at distances where a gap still lies between those and the rest. In MP2 tests of four heavy pairs that freeze shallow shells, that raised the repulsion by up to 4% at 20 to 110 eV, and by up to 16% at a few eV.", "formulas": "ZBL, Kr–C and Molière aren't calculations of this pair. They're the general screened Coulomb formulas that simulators of sputtering and implantation use, with the last two on Firsov's screening length, as in SDTrimSP's manual (Mutzke et al., report IPP 2019-02).", "numerical_checks": "A sample of 89 pairs was searched again, about twice as widely. Atoms with open d shells are the hardest to search, and there is one such atom in 39 of those pairs, and two in 14. Of the sample's 1845 distances, the second search was over 0.05 eV lower at 5 (at worst by 0.08 eV, for Mg–La at 2.2 Å, or 4% of its energy of 2.11 eV), and the first at 4 (at worst by 0.12 eV, for Br–Zr at 2 Å, or 7.1% of its energy of -1.67 eV). At 24 test geometries of 12 pairs, a much finer grid, exact integrals on the same density, and dropping fewer nearly dependent functions each moved r²SCAN's repulsion by at most 0.004 eV, and at most 0.7%.", "lab_check": "This sort of pair hasn't been checked against measurements, which we have only for pairs of noble gases. Pairs of noble gases missed our check against 26 curves of 14 pairs, which were fitted to the scattering of fast beams between 1954 and 1974, and mostly come from one review (Leonas, Sov. Phys. Usp. 15, 266 (1973)). At the middles of those curves, from 0.4 to 78 eV, r²SCAN's closest approach is off by a mean 5.4% (the mark was 5%, the signed mean is +3.7% and the worst 13%), CCSD(T)'s by 5.4% and the ZBL formula's by 9.7%. In its changes between pairs, of a mean 0.61 Å, r²SCAN is off by 21% (the mark was a third), with the right sign in 219 of the 222 over 0.1 Å.", "doubts": ["Some of these results are doubtful; see the notes after them."], "free_atoms_in_r²SCAN": {"Fe": {"spin": 4, "highest_filled_level_eV": -4.53}, "Mo": {"spin": 6, "highest_filled_level_eV": -4.82}}, "energies_eV": [{"distance_Å": 0.25, "r²SCAN": 11076.4, "LDA": 11050.9, "PBE0": 11069.7, "ωB97M-V": 11074.8, "Hartree–Fock": 11085.2, "ZBL": 11204.5, "Kr–C": 10967.7, "Molière": 11006.8}, {"distance_Å": 0.3, "r²SCAN": 7195.6, "LDA": 7175.5, "PBE0": 7190.9, "ωB97M-V": 7194.6, "Hartree–Fock": 7205.1, "MP2": 7200.5, "CCSD(T)": 7201.4, "ZBL": 7247.8, "Kr–C": 7137.6, "Molière": 7427.4}, {"distance_Å": 0.35, "r²SCAN": 4802.6, "LDA": 4786.6, "PBE0": 4799.5, "ωB97M-V": 4802.1, "Hartree–Fock": 4811.1, "MP2": 4805.3, "CCSD(T)": 4806.4, "ZBL": 4895.0, "Kr–C": 4837.9, "Molière": 5244.5}, {"distance_Å": 0.4, "r²SCAN": 3346.8, "LDA": 3333.2, "PBE0": 3344.9, "ωB97M-V": 3346.8, "Hartree–Fock": 3357.3, "MP2": 3348.6, "CCSD(T)": 3350.8, "ZBL": 3419.2, "Kr–C": 3382.9, "Molière": 3822.8}, {"distance_Å": 0.45, "r²SCAN": 2392.5, "LDA": 2380.2, "PBE0": 2390.6, "ωB97M-V": 2392.3, "Hartree–Fock": 2401.5, "MP2": 2394.0, "CCSD(T)": 2395.6, "ZBL": 2453.9, "Kr–C": 2425.4, "Molière": 2851.0}, {"distance_Å": 0.5, "r²SCAN": 1748.1, "LDA": 1737.2, "PBE0": 1746.2, "ωB97M-V": 1747.9, "Hartree–Fock": 1755.1, "MP2": 1749.3, "CCSD(T)": 1750.5, "ZBL": 1800.5, "Kr–C": 1775.3, "Molière": 2162.4}, {"distance_Å": 0.6, "r²SCAN": 978.8, "LDA": 971.0, "PBE0": 978.1, "ωB97M-V": 979.4, "Hartree–Fock": 986.8, "MP2": 979.3, "CCSD(T)": 981.4, "ZBL": 1020.9, "Kr–C": 1000.1, "Molière": 1289.2}, {"distance_Å": 0.7, "r²SCAN": 528.5, "LDA": 522.6, "PBE0": 527.8, "ωB97M-V": 528.6, "Hartree–Fock": 533.8, "MP2": 527.5, "CCSD(T)": 529.0, "ZBL": 610.0, "Kr–C": 593.5, "Molière": 794.1}, {"distance_Å": 0.8, "r²SCAN": 291.3, "LDA": 286.5, "PBE0": 291.0, "ωB97M-V": 291.5, "Hartree–Fock": 296.9, "MP2": 289.7, "CCSD(T)": 291.6, "ZBL": 378.9, "Kr–C": 366.2, "Molière": 500.1}, {"distance_Å": 0.9, "r²SCAN": 166.2, "LDA": 162.1, "PBE0": 166.3, "ωB97M-V": 166.6, "Hartree–Fock": 172.9, "MP2": 163.9, "CCSD(T)": 166.6, "ZBL": 242.5, "Kr–C": 232.7, "Molière": 320.2}, {"distance_Å": 1.0, "r²SCAN": 96.91, "LDA": 92.89, "PBE0": 97.11, "ωB97M-V": 97.34, "Hartree–Fock": 104.8, "MP2": 93.66, "CCSD(T)": 97.4, "ZBL": 159.1, "Kr–C": 151.2, "Molière": 207.6}, {"distance_Å": 1.1, "r²SCAN": 56.31, "LDA": 52.37, "PBE0": 56.78, "ωB97M-V": 56.94, "Hartree–Fock": 65.42, "MP2": 52.12, "CCSD(T)": 56.84, "ZBL": 106.6, "Kr–C": 99.88, "Molière": 136.0}, {"distance_Å": 1.2, "r²SCAN": 31.92, "LDA": 27.78, "PBE0": 32.36, "ωB97M-V": 32.64, "Hartree–Fock": 41.83, "MP2": 26.42, "CCSD(T)": 32.42, "ZBL": 72.82, "Kr–C": 66.87, "Molière": 89.82}, {"distance_Å": 1.3, "r²SCAN": 17.11, "LDA": 13.05, "PBE0": 17.75, "ωB97M-V": 17.99, "Hartree–Fock": 27.9, "MP2": 10.46, "CCSD(T)": 17.63, "ZBL": 50.57, "Kr–C": 45.23, "Molière": 59.74}, {"distance_Å": 1.4, "r²SCAN": 8.52, "LDA": 4.475, "PBE0": 9.343, "ωB97M-V": 9.58, "Hartree–Fock": 20.01, "MP2": 1.325, "CCSD(T)": 9.063, "ZBL": 35.66, "Kr–C": 30.85, "Molière": 39.97}, {"distance_Å": 1.5, "r²SCAN": 3.765, "LDA": -0.256, "PBE0": 4.761, "ωB97M-V": 5.009, "Hartree–Fock": 14.71, "MP2": -2.497, "CCSD(T)": 4.37, "ZBL": 25.51, "Kr–C": 21.18, "Molière": 26.88}, {"distance_Å": 1.6, "r²SCAN": 1.322, "LDA": -2.674, "PBE0": 2.464, "ωB97M-V": 2.739, "Hartree–Fock": 10.99, "MP2": -2.88, "CCSD(T)": 1.813, "ZBL": 18.49, "Kr–C": 14.62, "Molière": 18.16}, {"distance_Å": 1.8, "r²SCAN": -0.234, "LDA": -3.988, "PBE0": 0.887, "ωB97M-V": 1.142, "Hartree–Fock": 6.051, "MP2": 1.893, "CCSD(T)": 0.276, "ZBL": 10.06, "Kr–C": 7.064, "Molière": 8.38}, {"distance_Å": 2.0, "r²SCAN": -0.914, "LDA": -3.345, "PBE0": -0.106, "ωB97M-V": 0.117, "Hartree–Fock": 3.362, "MP2": -5.377, "CCSD(T)": -0.236, "ZBL": 5.689, "Kr–C": 3.459, "Molière": 3.916}], "closest_approach": {"about": "The turning point of a head-on collision with that energy in the centre-of-mass frame, by interpolating each method's energies.", "values": [{"energy_eV": 1, "distance_Å": {"r²SCAN": 1.625, "LDA": 1.466, "PBE0": 1.783, "ωB97M-V": 1.82, "MP2": 1.851, "CCSD(T)": 1.674, "ZBL": 2.679, "Kr–C": 2.355, "Molière": 2.365}, "formulas'_errors_in_%_of_r²SCAN's_distance": {"ZBL": 64.8, "Kr–C": 44.9, "Molière": 45.5}, "of_the_methods_but_Hartree–Fock": {"spread_in_%_of_r²SCAN's_distance": 23.7, "against_ZBL": "all stop the atoms closer together"}}, {"energy_eV": 3, "distance_Å": {"r²SCAN": 1.524, "LDA": 1.425, "PBE0": 1.568, "ωB97M-V": 1.583, "MP2": 1.374, "CCSD(T)": 1.544, "ZBL": 2.239, "Kr–C": 2.04, "Molière": 2.071}, "formulas'_errors_in_%_of_r²SCAN's_distance": {"ZBL": 46.9, "Kr–C": 33.9, "Molière": 35.9}, "of_the_methods_but_Hartree–Fock": {"spread_in_%_of_r²SCAN's_distance": 13.7, "against_ZBL": "all stop the atoms closer together"}}, {"energy_eV": 10, "distance_Å": {"r²SCAN": 1.378, "LDA": 1.33, "PBE0": 1.39, "ωB97M-V": 1.393, "Hartree–Fock": 1.632, "MP2": 1.304, "CCSD(T)": 1.386, "ZBL": 1.802, "Kr–C": 1.704, "Molière": 1.754}, "formulas'_errors_in_%_of_r²SCAN's_distance": {"ZBL": 30.8, "Kr–C": 23.6, "Molière": 27.3}, "of_the_methods_but_Hartree–Fock": {"spread_in_%_of_r²SCAN's_distance": 6.5, "against_ZBL": "all stop the atoms closer together"}}, {"energy_eV": 30, "distance_Å": {"r²SCAN": 1.21, "LDA": 1.189, "PBE0": 1.213, "ωB97M-V": 1.215, "Hartree–Fock": 1.281, "MP2": 1.183, "CCSD(T)": 1.213, "ZBL": 1.451, "Kr–C": 1.407, "Molière": 1.472}, "formulas'_errors_in_%_of_r²SCAN's_distance": {"ZBL": 19.9, "Kr–C": 16.3, "Molière": 21.6}, "of_the_methods_but_Hartree–Fock": {"spread_in_%_of_r²SCAN's_distance": 2.6, "against_ZBL": "all stop the atoms closer together"}}, {"energy_eV": 100, "distance_Å": {"r²SCAN": 0.994, "LDA": 0.987, "PBE0": 0.995, "ωB97M-V": 0.995, "Hartree–Fock": 1.01, "MP2": 0.988, "CCSD(T)": 0.995, "ZBL": 1.117, "Kr–C": 1.1, "Molière": 1.174}, "formulas'_errors_in_%_of_r²SCAN's_distance": {"ZBL": 12.3, "Kr–C": 10.6, "Molière": 18.1}, "of_the_methods_but_Hartree–Fock": {"spread_in_%_of_r²SCAN's_distance": 0.8, "against_ZBL": "all stop the atoms closer together"}}, {"energy_eV": 300, "distance_Å": {"r²SCAN": 0.795, "LDA": 0.792, "PBE0": 0.795, "ωB97M-V": 0.795, "Hartree–Fock": 0.798, "MP2": 0.794, "CCSD(T)": 0.795, "ZBL": 0.852, "Kr–C": 0.843, "Molière": 0.915}, "formulas'_errors_in_%_of_r²SCAN's_distance": {"ZBL": 7.1, "Kr–C": 6.1, "Molière": 15.1}, "of_the_methods_but_Hartree–Fock": {"spread_in_%_of_r²SCAN's_distance": 0.4, "against_ZBL": "all stop the atoms closer together"}}, {"energy_eV": 1000, "distance_Å": {"r²SCAN": 0.596, "LDA": 0.595, "PBE0": 0.596, "ωB97M-V": 0.596, "Hartree–Fock": 0.598, "MP2": 0.596, "CCSD(T)": 0.597, "ZBL": 0.604, "Kr–C": 0.6, "Molière": 0.652}, "formulas'_errors_in_%_of_r²SCAN's_distance": {"ZBL": 1.3, "Kr–C": 0.6, "Molière": 9.3}, "of_the_methods_but_Hartree–Fock": {"spread_in_%_of_r²SCAN's_distance": 0.3, "against_ZBL": "all stop the atoms closer together"}}, {"energy_eV": 3000, "distance_Å": {"r²SCAN": 0.4159, "LDA": 0.4153, "PBE0": 0.4158, "ωB97M-V": 0.4159, "Hartree–Fock": 0.4164, "MP2": 0.416, "CCSD(T)": 0.4161, "ZBL": 0.4193, "Kr–C": 0.4177, "Molière": 0.4411}, "formulas'_errors_in_%_of_r²SCAN's_distance": {"ZBL": 0.8, "Kr–C": 0.4, "Molière": 6.1}, "of_the_methods_but_Hartree–Fock": {"spread_in_%_of_r²SCAN's_distance": 0.2, "against_ZBL": "all stop the atoms closer together"}}]}, "momentum_transfer_cross_section": {"about": "The classical scattering integral of 1 − cos θ over the impact area, at that energy in the centre-of-mass frame, by our own quadrature. A calculated curve counts only where it's positive, so the pair's attraction is left out. The nuclear stopping is the energy that the moving atom loses to one at rest, integrated over the impact area, and so is that area times half its loss in a head-on collision. It's for the elements' mean masses, and leaves out electronic stopping.", "values": [{"energy_eV": 100, "area_Å²": {"r²SCAN": 3.54, "LDA": 3.49, "PBE0": 3.53, "ωB97M-V": 3.53, "MP2": 3.51, "CCSD(T)": 3.54, "ZBL": 4.59, "Kr–C": 4.43, "Molière": 4.98}, "formulas'_errors_in_%_of_r²SCAN's_area": {"ZBL": 29.7, "Kr–C": 25.2, "Molière": 40.6}, "nuclear_stopping": {"Fe on Mo": {"energy_in_the_laboratory_eV": 158, "eV_Å²": {"r²SCAN": 260.0, "ZBL": 338.0}}, "Mo on Fe": {"energy_in_the_laboratory_eV": 272, "eV_Å²": {"r²SCAN": 447.0, "ZBL": 580.0}}}}, {"energy_eV": 300, "area_Å²": {"r²SCAN": 2.32, "LDA": 2.31, "PBE0": 2.32, "ωB97M-V": 2.32, "MP2": 2.33, "CCSD(T)": 2.32, "ZBL": 2.74, "Kr–C": 2.69, "Molière": 3.13}, "formulas'_errors_in_%_of_r²SCAN's_area": {"ZBL": 18.2, "Kr–C": 15.8, "Molière": 34.8}, "nuclear_stopping": {"Fe on Mo": {"energy_in_the_laboratory_eV": 475, "eV_Å²": {"r²SCAN": 512.0, "ZBL": 606.0}}, "Mo on Fe": {"energy_in_the_laboratory_eV": 815, "eV_Å²": {"r²SCAN": 880.0, "ZBL": 1040.0}}}}, {"energy_eV": 1000, "area_Å²": {"r²SCAN": 1.35, "LDA": 1.35, "PBE0": 1.35, "ωB97M-V": 1.35, "MP2": 1.35, "CCSD(T)": 1.35, "ZBL": 1.44, "Kr–C": 1.42, "Molière": 1.68}, "formulas'_errors_in_%_of_r²SCAN's_area": {"ZBL": 6.4, "Kr–C": 4.9, "Molière": 24.5}, "nuclear_stopping": {"Fe on Mo": {"energy_in_the_laboratory_eV": 1582, "eV_Å²": {"r²SCAN": 994.0, "ZBL": 1060.0}}, "Mo on Fe": {"energy_in_the_laboratory_eV": 2718, "eV_Å²": {"r²SCAN": 1710.0, "ZBL": 1820.0}}}}, {"energy_eV": 3000, "area_Å²": {"r²SCAN": 0.715, "LDA": 0.713, "PBE0": 0.714, "ωB97M-V": 0.715, "MP2": 0.716, "CCSD(T)": 0.716, "ZBL": 0.725, "Kr–C": 0.718, "Molière": 0.829}, "formulas'_errors_in_%_of_r²SCAN's_area": {"ZBL": 1.4, "Kr–C": 0.5, "Molière": 15.9}, "nuclear_stopping": {"Fe on Mo": {"energy_in_the_laboratory_eV": 4746, "eV_Å²": {"r²SCAN": 1580.0, "ZBL": 1600.0}}, "Mo on Fe": {"energy_in_the_laboratory_eV": 8154, "eV_Å²": {"r²SCAN": 2710.0, "ZBL": 2750.0}}}}]}, "electronic_states": {"about": "In r²SCAN. The screening is the energy as a share of the bare nuclei's repulsion. The spin is the excess of electrons with one spin over those with the other, or 2S. Where S² is well over S(S + 1), the determinant mixes several spin states, and its spin needn't be the true ground state's. Other methods' spins are given where their lowest configuration's differs. A dipole is positive if the second atom's end is. The next configuration's energy is over the lowest's, and is given only where one that was run lies within 1 eV. It has to differ in its numbers of σ, π, δ or φ electrons, or of doubly filled orbitals.", "values": [{"distance_Å": 0.25, "screening": 0.176, "electrons": "28 σ, 28 π, 12 δ", "spin": 0, "S²": 0.0, "highest_filled_level_eV": -4.62, "dipole_D": -0.93, "starts_tried": 6}, {"distance_Å": 0.3, "screening": 0.137, "electrons": "28 σ, 28 π, 12 δ", "spin": 0, "S²": 0.0, "highest_filled_level_eV": -6.74, "dipole_D": 4.25, "starts_tried": 5}, {"distance_Å": 0.35, "screening": 0.107, "electrons": "28 σ, 28 π, 12 δ", "spin": 0, "S²": 0.0, "highest_filled_level_eV": -7.44, "dipole_D": 2.84, "starts_tried": 5}, {"distance_Å": 0.4, "screening": 0.0851, "electrons": "28 σ, 28 π, 12 δ", "spin": 0, "S²": 0.0, "highest_filled_level_eV": -5.89, "dipole_D": 1.41, "starts_tried": 7}, {"distance_Å": 0.45, "screening": 0.0685, "electrons": "28 σ, 28 π, 12 δ", "spin": 0, "S²": 0.0, "highest_filled_level_eV": -4.37, "dipole_D": 0.42, "starts_tried": 15}, {"distance_Å": 0.5, "screening": 0.0556, "electrons": "28 σ, 28 π, 12 δ", "spin": 0, "S²": 0.0, "highest_filled_level_eV": -3.02, "dipole_D": -0.46, "spin_in_other_methods": {"Hartree–Fock": 2}, "next_configuration_eV": 0.19, "starts_tried": 20}, {"distance_Å": 0.6, "screening": 0.0373, "electrons": "29 σ, 29 π, 10 δ", "spin": 4, "S²": 6.01, "highest_filled_level_eV": -3.25, "dipole_D": 3.57, "next_configuration_eV": 0.45, "starts_tried": 32}, {"distance_Å": 0.7, "screening": 0.0235, "electrons": "30 σ, 30 π, 8 δ", "spin": 2, "S²": 2.08, "highest_filled_level_eV": -3.96, "dipole_D": 1.03, "next_configuration_eV": 0.09, "starts_tried": 22}, {"distance_Å": 0.8, "screening": 0.0148, "electrons": "30 σ, 30 π, 8 δ", "spin": 2, "S²": 2.12, "highest_filled_level_eV": -4.02, "dipole_D": 1.32, "next_configuration_eV": 0.4, "starts_tried": 20}, {"distance_Å": 0.9, "screening": 0.00952, "electrons": "30 σ, 30 π, 8 δ", "spin": 2, "S²": 2.18, "highest_filled_level_eV": -4.17, "dipole_D": 1.37, "next_configuration_eV": 0.22, "starts_tried": 20}, {"distance_Å": 1.0, "screening": 0.00616, "electrons": "30 σ, 29 π, 9 δ", "spin": 2, "S²": 2.03, "highest_filled_level_eV": -3.47, "dipole_D": 1.06, "spin_in_other_methods": {"Hartree–Fock": 0}, "next_configuration_eV": 0.27, "starts_tried": 24}, {"distance_Å": 1.1, "screening": 0.00394, "electrons": "30 σ, 29 π, 9 δ", "spin": 0, "S²": 1.29, "highest_filled_level_eV": -3.4, "dipole_D": 1.2, "spin_in_other_methods": {"LDA": 2, "PBE0": 2, "ωB97M-V": 2, "MP2": 2, "CCSD(T)": 2}, "next_configuration_eV": 0.13, "starts_tried": 18}, {"distance_Å": 1.2, "screening": 0.00244, "electrons": "30 σ, 28 π, 10 δ", "spin": 2, "S²": 2.34, "highest_filled_level_eV": -2.37, "dipole_D": 0.56, "next_configuration_eV": 0.13, "starts_tried": 31}, {"distance_Å": 1.3, "screening": 0.00141, "electrons": "30 σ, 28 π, 10 δ", "spin": 2, "S²": 2.31, "highest_filled_level_eV": -2.7, "dipole_D": 0.65, "next_configuration_eV": 0.43, "starts_tried": 32}, {"distance_Å": 1.4, "screening": 0.000759, "electrons": "30 σ, 28 π, 10 δ", "spin": 2, "S²": 2.23, "highest_filled_level_eV": -2.93, "dipole_D": 0.76, "next_configuration_eV": 0.57, "starts_tried": 31}, {"distance_Å": 1.5, "screening": 0.000359, "electrons": "30 σ, 28 π, 10 δ", "spin": 2, "S²": 2.16, "highest_filled_level_eV": -3.09, "dipole_D": 0.86, "spin_in_other_methods": {"Hartree–Fock": 0, "MP2": 0}, "next_configuration_eV": 0.63, "starts_tried": 31}, {"distance_Å": 1.6, "screening": 0.000134, "electrons": "30 σ, 28 π, 10 δ", "spin": 2, "S²": 2.11, "highest_filled_level_eV": -3.2, "dipole_D": 0.92, "spin_in_other_methods": {"MP2": 0}, "next_configuration_eV": 0.59, "starts_tried": 32}, {"distance_Å": 1.8, "screening": -2.68e-05, "electrons": "31 σ, 28 π, 9 δ", "spin": 2, "S²": 3.11, "highest_filled_level_eV": -3.63, "dipole_D": 1.02, "next_configuration_eV": 0.17, "starts_tried": 40}, {"distance_Å": 2.0, "screening": -0.000116, "electrons": "31 σ, 28 π, 9 δ", "spin": 2, "S²": 3.95, "highest_filled_level_eV": -3.55, "dipole_D": 1.08, "spin_in_other_methods": {"MP2": 4}, "next_configuration_eV": 0.23, "starts_tried": 50}]}, "convergence_with_the_basis": [{"distance_Å": 0.4, "r²SCAN_eV": {"double_zeta": 3382.2, "triple_zeta": 3346.8, "quadruple_zeta": 3341.9}, "triple_over_quadruple_in_%": 0.1}, {"distance_Å": 0.8, "r²SCAN_eV": {"double_zeta": 295.1, "triple_zeta": 291.3, "quadruple_zeta": 290.4}, "triple_over_quadruple_in_%": 0.3}, {"distance_Å": 1.2, "r²SCAN_eV": {"double_zeta": 32.6, "triple_zeta": 31.92, "quadruple_zeta": 31.67}, "triple_over_quadruple_in_%": 0.8}, {"distance_Å": 1.5, "r²SCAN_eV": {"double_zeta": 3.992, "triple_zeta": 3.765, "quadruple_zeta": 3.705}, "triple_over_quadruple_in_%": 1.6}], "against_VASP": {"about": "How close VASP's PAW files can come. These are other runs than those above: r²SCAN without spin and with Fermi smearing of 0.3 eV, for the pair and its atoms, so that both codes treat spin and occupations alike. The values are free energies. VASP had its PBE-made files, a cubic box of 11 Å and the stated cutoff. Its error is against PySCF with all electrons, and includes those of its frozen cores, its overlapping spheres, its cutoff and its box, and that of PySCF's basis. The box's reached 3.5% in tests with Cs, at 3 eV. VASP's error is given as a percentage only where the all-electron repulsion is over 3 eV. A null is a run that didn't converge or finish, as VASP's may not where its spheres overlap far.", "values": [{"distance_Å": 0.9, "all_electrons_eV": 159.3, "VASP_eV": {"Fe and Mo at 400 eV": 70.73, "Fe_pv and Mo_pv at 400 eV": 162.6, "Fe_sv_GW and Mo_sv_GW at 900 eV": 206.6}, "error_in_%": {"Fe and Mo at 400 eV": -55.6, "Fe_pv and Mo_pv at 400 eV": 2.1, "Fe_sv_GW and Mo_sv_GW at 900 eV": 29.7}}, {"distance_Å": 1.0, "all_electrons_eV": 89.81, "VASP_eV": {"Fe and Mo at 400 eV": 36.63, "Fe_pv and Mo_pv at 400 eV": 86.79, "Fe_sv_GW and Mo_sv_GW at 900 eV": 110.5}, "error_in_%": {"Fe and Mo at 400 eV": -59.2, "Fe_pv and Mo_pv at 400 eV": -3.4, "Fe_sv_GW and Mo_sv_GW at 900 eV": 23.0}}, {"distance_Å": 1.1, "all_electrons_eV": 49.19, "VASP_eV": {"Fe and Mo at 400 eV": 16.52, "Fe_pv and Mo_pv at 400 eV": 42.8, "Fe_sv_GW and Mo_sv_GW at 900 eV": 57.35}, "error_in_%": {"Fe and Mo at 400 eV": -66.4, "Fe_pv and Mo_pv at 400 eV": -13.0, "Fe_sv_GW and Mo_sv_GW at 900 eV": 16.6}}, {"distance_Å": 1.2, "all_electrons_eV": 24.78, "VASP_eV": {"Fe and Mo at 400 eV": 5.602, "Fe_pv and Mo_pv at 400 eV": 19.4, "Fe_sv_GW and Mo_sv_GW at 900 eV": 27.8}, "error_in_%": {"Fe and Mo at 400 eV": -77.4, "Fe_pv and Mo_pv at 400 eV": -21.7, "Fe_sv_GW and Mo_sv_GW at 900 eV": 12.2}}, {"distance_Å": 1.3, "all_electrons_eV": 10.17, "VASP_eV": {"Fe and Mo at 400 eV": -0.279, "Fe_pv and Mo_pv at 400 eV": 7.375, "Fe_sv_GW and Mo_sv_GW at 900 eV": 11.2}, "error_in_%": {"Fe and Mo at 400 eV": -102.7, "Fe_pv and Mo_pv at 400 eV": -27.5, "Fe_sv_GW and Mo_sv_GW at 900 eV": 10.2}}, {"distance_Å": 1.4, "all_electrons_eV": 1.675, "VASP_eV": {"Fe and Mo at 400 eV": -3.92, "Fe_pv and Mo_pv at 400 eV": 1.033, "Fe_sv_GW and Mo_sv_GW at 900 eV": 1.988}}, {"distance_Å": 1.5, "all_electrons_eV": -3.03, "VASP_eV": {"Fe and Mo at 400 eV": -6.015, "Fe_pv and Mo_pv at 400 eV": -2.524, "Fe_sv_GW and Mo_sv_GW at 900 eV": -2.936}}, {"distance_Å": 1.6, "all_electrons_eV": -5.453, "VASP_eV": {"Fe and Mo at 400 eV": -7.0, "Fe_pv and Mo_pv at 400 eV": -4.601, "Fe_sv_GW and Mo_sv_GW at 900 eV": -5.405}}, {"distance_Å": 1.8, "all_electrons_eV": -6.846, "VASP_eV": {"Fe and Mo at 400 eV": -7.235, "Fe_pv and Mo_pv at 400 eV": -6.341, "Fe_sv_GW and Mo_sv_GW at 900 eV": -6.81}}, {"distance_Å": 2.0, "all_electrons_eV": -6.367, "VASP_eV": {"Fe and Mo at 400 eV": -6.442, "Fe_pv and Mo_pv at 400 eV": -6.229, "Fe_sv_GW and Mo_sv_GW at 900 eV": -6.346}}, {"distance_Å": 2.2, "all_electrons_eV": null, "VASP_eV": {"Fe and Mo at 400 eV": -5.377, "Fe_pv and Mo_pv at 400 eV": -5.344, "Fe_sv_GW and Mo_sv_GW at 900 eV": -5.372}}]}, "notes_on_the_results": {"doubts": ["At 1, 1.1, 1.3, 1.4, 1.5, 1.6 Å a coupled-cluster amplitude is over 0.25, so one determinant describes the pair poorly, and MP2 and CCSD(T) are less sure there.", "At 1.2, 1.3, 1.4, 1.5, 1.6, 1.8, 2 Å MP2 is over 1.5 eV and over 10% from CCSD(T), so its second order isn't enough there."]}, "run_times": ["a free atom's levels in PySCF, in r²SCAN and then Hartree–Fock, to choose its frozen core, 2 runs (1 atoms): 9 to 10 s each on 16 vCPUs (AMD EPYC).", "all-electron runs of a free atom in PySCF: a search of its configurations in r²SCAN, and then LDA, PBE0, ωB97M-V, Hartree–Fock, MP2 and CCSD(T), 2 runs (1 atoms): 110 to 209 s each on 16 vCPUs (AMD EPYC, Intel Xeon).", "all-electron runs of the pair at each distance in PySCF: a search of its configurations in r²SCAN, and then LDA, PBE0, ωB97M-V, Hartree–Fock, MP2 and CCSD(T) (2 atoms): 11,732 s on 32 vCPUs (AMD EPYC).", "a search of the pair's configurations, in all-electron Hartree–Fock in PySCF (2 atoms): 5,158 s on 16 vCPUs (Intel Xeon).", "all-electron runs of a free atom in PySCF, from each high-spin filling of its s and d orbitals: r²SCAN, LDA, PBE0, ωB97M-V, Hartree–Fock, MP2 and CCSD(T), 2 runs (1 atoms): 98 to 227 s each on 16 vCPUs (AMD EPYC).", "all-electron r²SCAN single points without spin in PySCF, of the pair and its atoms (2 atoms): 224 s on 16 vCPUs (AMD EPYC)."]}